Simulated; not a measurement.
{"formula": "La3Ru2Al3", "space_group": "C2/m", "property": "optical response and colour of a metal", "method": {"name": "r²SCAN", "program": "dft", "known_error": "In our tests on 21 metals, its reflectance near 633 nm missed the measured one by 4 percentage points in the median, but by 19 to 28 in copper, TiN and AuAl₂, and in an earlier test by 38 in VN."}, "notes": ["The spectrum is that of independent particles, without local fields or spin–orbit coupling. The free electrons' damping isn't calculated, but taken as 0.1 eV. The transitions between bands are smeared by 0.1 eV, and their lifetimes, which would smooth peaks and dips, are left out.", "A reflectance is a flat surface's at normal incidence, and the colour is that of its mirror reflection in daylight. They and ε are means over polarisations. The film is free-standing and has that mean ε, and the sunlight is AM1.5G. The sphere is far smaller than the wavelength, and a value for a range is a mean over photon energy.", "r²SCAN misplaces the f levels of La, so the transitions from or to them are unreliable.", "The lowest plasmon is taken as the first energy at which ε₁ rises through zero with an ε₂ under 2, or under 5 if that zero is sharp. The strongest peak of energy loss can lie far higher. Over 8 eV ε₁ often grazes zero, so the plasmon can be many eV wide, and another zero could have counted. Its energy hasn't been tested against measurement."], "values": {"unscreened_plasma_energy_of_free_electrons_eV": 3.02, "least_unscreened_plasma_energy_over_polarisations_eV": 2.37, "polarisation_of_plasmon_and_onset": "in the direction in which the crystal conducts best", "lowest_plasmon_eV": 13.69, "interband_onset_eV": null, "reflectance_percent": {"450 nm": 51, "550 nm": 54, "633 nm": 56, "650 nm": 55}, "permittivity_at_633_nm": {"ε1": 0.05, "ε2": 23}, "interband_ε2": {"0.5 eV": 54, "0.75 eV": 51, "1 eV": 35, "1.25 eV": 30, "1.5 eV": 25, "2 eV": 23, "3 eV": 13, "5 eV": 7.4}, "colour_CIELAB": {"L*": 79, "a*": 1, "b*": 2, "C*": 2}, "sunlight_absorbed_by_an_opaque_piece_percent": 43, "daylight_through_a_10_nm_film_percent": 23, "width_of_hyperbolic_range_eV": 0.0, "absorption_of_a_small_sphere_in_water_um2_per_um3": {"400 to 700 nm": 16, "700 to 1350 nm": 5.4}, "mean_interband_ε2_from_800_to_2500_nm": 38}, "structure": {"cell": {"a": 16.12, "b": 4.687, "c": 5.104, "beta": 97.93}, "sites": [["La", "2a", 0, 0, 0], ["La", "4i", 0.1637, 0, 0.5605], ["Ru", "4i", 0.2053, 0, 0.0926], ["Al", "2d", 0, 0.5, 0.5], ["Al", "4i", 0.3556, 0, 0.9621]], "relaxed_in": "r²SCAN", "starting_structure": "a calculated one from the Open Quantum Materials Database"}, "ground_state": {"method": "r²SCAN", "program": "dft", "energy_above_hull_meV_per_atom": 75, "magnetic_order": "none"}, "notes_on_the_results": {"notes": ["The free electrons' plasma energy is 3.02 eV (3.4 along c, 3.2 along b and 2.4 perpendicular to the bc plane). The plasmon is given for light polarised in the direction in which the crystal conducts best. That polarisation's ε₁ first rises through zero at 0.50 eV, but with an ε₂ of 63 that is too damped to count as a plasmon. The lowest zero that is sharp, or has little loss, is the plasmon at 13.69 eV.", "For light polarised in the direction in which the crystal conducts best, the ε₂ of the transitions between bands is already over 1 at 0.3 eV, the lowest energy that is looked at, so no onset is given. A clear window, in which it stays under 1 just above the plasmon, is looked for only where the plasmon lies under 5 eV.", "At 633 nm, by axis, ε is −1.9 + 27i nearly perpendicular to the ab plane, 1.0 + 23i at 9° from a and 1.1 + 20i along b. Depending on the polarisation, the reflectance runs from 53 to 60%, a contrast of 7 points.", "The absorption of a small sphere of it in water has no strong, clear peak between 0.5 and 5 eV, but rises to 70 μm² per μm³ by 5 eV. The sphere's plasmon needs ε₁ near −3.5 and a small ε₂.", "From 0.34 eV to 1.99 eV, ε₁ is negative for one polarisation and positive for another, and that is the widest of several such stretches. But to count as hyperbolic it has to be larger in size than ε₂ in both, and no such range is 0.05 eV wide. Within that stretch it comes nearest at 0.51 eV, where ε is −10 + 53i along b and 11 + 59i at 38° from a."]}, "run_times": {"this_property": ["r²SCAN single point with independent-particle optics (8 atoms, 336 k-points, 168-point k-mesh for the optics, 138 bands, k·p interpolation between the k-points): 57 s on 4 vCPUs (AMD EPYC)."]}}